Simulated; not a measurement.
{"formula": "Sn3SbAs4", "space_group": "Cmmm", "property": "plasma frequency and Fermi velocity", "method": {"name": "r²SCAN", "program": "The DFT code and BoltzTraP2 26.3.1", "known_error": "In our tests on 28 metals, its plasma frequencies missed the measured ones by 13% in the median and were mostly too high, most of all in the magnets Fe and FeSn, at 1.7 and 2.6 times the measured."}, "notes": ["BoltzTraP2 interpolated the bands from 9826 irreducible k-points. The sums over the Fermi surface are at 300 K, without spin–orbit coupling. The plasma frequency is Drude's, unscreened. All electrons are taken to have one mean free path λ, which isn't calculated. Correlations that make electrons heavier are left out."], "structure": {"cell": {"a": 8.166, "b": 11.523, "c": 4.08}, "sites": [["Sn", "2a", 0, 0, 0], ["Sn", "4f", 0.25, 0.25, 0.5], ["Sb", "2b", 0.5, 0, 0], ["As", "4h", 0.2489, 0, 0.5], ["As", "4i", 0, 0.2498, 0]], "relaxed_in": "r²SCAN", "starting_structure": "a calculated one from the Alexandria database"}, "values": {"plasma_frequency_eV": 7.76, "rms_fermi_velocity_1e5_m_per_s": 12.2, "resistivity_times_mean_free_path_1e-16_ohm_m2": 10.3, "lowest_plasma_frequency_eV": 7.71, "highest_plasma_frequency_eV": 7.8, "resistivity_times_mean_free_path_along_best_axis_1e-16_ohm_m2": 10.1, "resistivity_times_mean_free_path_along_worst_axis_1e-16_ohm_m2": 10.5}, "ground_state": {"method": "r²SCAN", "program": "dft", "energy_above_hull_meV_per_atom": 51, "magnetic_order": "none"}, "notes_on_the_results": {"notes": ["The plasma frequency is 7.80 eV along b, 7.76 along a and 7.71 along c, with a root mean square of 7.76. On their own k-mesh, these sums have 0.37 states per eV and atom at the Fermi level.", "The resistivity times λ is 10.1 × 10⁻¹⁶ Ω m² along a, 10.2 along c and 10.5 along b, with a harmonic mean of 10.3."]}, "run_times": {"this_property": ["r²SCAN single point with band energies (8 atoms, 240 k-points, bands at 74 k-points): 17 s on 4 vCPUs (AMD EPYC).", "r²SCAN single point with band energies, 14 runs (8 atoms, 240 k-points): from 12 s (bands at 185 k-points) to 58 s (bands at 2,457 k-points) on 16 vCPUs (AMD EPYC), summing to 7.2 min.", "BoltzTraP2, band interpolation and Boltzmann transport, 4 runs (8 atoms, 4 bands): from 11 s (74 irreducible k-points) to 18 s (1,233 irreducible k-points) on 4 vCPUs (AMD EPYC), summing to 58 s.", "BoltzTraP2, band interpolation and Boltzmann transport, 2 runs (8 atoms, 4 bands): 71 s (3,456 irreducible k-points) and 6.4 min (9,826 irreducible k-points) on 32 vCPUs (AMD EPYC).", "Together these used 6.0 vCPU-hours."]}}